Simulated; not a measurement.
{"formula": "LiSrGaN2", "space_group": "C2/m", "property": "large polarons", "method": {"name": "r²SCAN, by Fröhlich's model and Feynman's solution of it, from the band masses, the Born charges and the vibrations at Γ", "program": "dft", "known_error": "In our tests on six simple semiconductors and halides, the electrons' coupling lay within 20% of the value that follows from measurements in five (listed by Devreese, arXiv:cond-mat/0004497) and was half of it in CuCl (whose measured phonon we took from memory), and holes, edges of d or f bands and compounds of Pb, Bi or Po weren't tested."}, "notes": ["Masses are in electron masses, at the polar phonons' energy from each band edge, and α is the Fröhlich coupling. The model leaves out short-range forces, which can trap a carrier whatever its α.", "The remaining notes are on the crystal's structure and ground state.", "The gap in r²SCAN is typically 20 to 30% too narrow, by our tests."], "values": {"electron_frohlich_coupling": 1.13, "electron_polaron_binding_meV": 60, "electron_polaron_mass_m_e": 0.33, "hole_frohlich_coupling": 3.07, "hole_polaron_binding_meV": 170, "hole_polaron_mass_m_e": null, "mean_longitudinal_polar_phonon_meV": 52}, "structure": {"cell": {"a": 6.071, "b": 10.126, "c": 12.654, "beta": 91.32}, "sites": [["Li", "4i", 0.0936, 0, 0.4177], ["Li", "8j", 0.1299, 0.1829, 0.1818], ["Sr", "4g", 0, 0.3193, 0], ["Sr", "4h", 0, 0.3338, 0.5], ["Sr", "4i", 0.4469, 0, 0.243], ["Ga", "4i", 0.1081, 0, 0.9115], ["Ga", "8j", 0.1515, 0.1626, 0.6879], ["N", "4i", 0.2181, 0, 0.066], ["N", "4i", 0.2486, 0, 0.6096], ["N", "8j", 0.1733, 0.178, 0.3502], ["N", "8j", 0.2027, 0.1593, 0.8429]], "relaxed_in": "r²SCAN", "starting_structure": "a measured one from the Crystallography Open Database"}, "ground_state": {"method": "r²SCAN", "program": "dft", "energy_above_hull_meV_per_atom": 0, "magnetic_order": "none"}, "notes_on_the_results": {"notes": ["ε∞ is 5.53 and ε₀ is 20.0, and 1/ε∞ − 1/ε₀, as a mean over directions, is 0.130. The longitudinal polar modes that screen most lie between 16 and 90 meV. One mean stands for them only roughly.", "Electrons, at Γ: the conductivity mass is 0.27, and α uses ⟨√m⟩² = 0.26. Summed over the polar modes, α is 1.13, and with a mean phonon of 52 meV the length √(ħ/2mω) is 16.7 Å. The polaron is bound by 59.9 meV, and its mass is 0.33.", "Holes, at Γ: the conductivity mass is 2.0, and α uses ⟨√m⟩² = 2.0, over 2 bands. Summed over the polar modes, α is 3.07, and with a mean phonon of 53 meV the length √(ħ/2mω) is 6.0 Å. The polaron is bound by 170 meV, and its mass is 4.2. With the band's anisotropy, the coupling adds to the polaron's mass, to first order, as α = 3.53 would in a round band. The bands' mixing, which is left out, would make the polaron heavier. By direction and band, the masses run from about 0.34 to 7.3 or more, so one mass stands for them only roughly. The band is no ellipsoid, and by a rough estimate its warping could change the polaron's mass by over a fifth. So the polaron's mass counts as no value.", "Each band within 0.12 eV of an edge is calculated out to 0.4 Å⁻¹ from it, and interpolated smoothly between the calculated directions. The conductivity mass is from the carriers' mean squared speed in those bands, by Boltzmann's weights. Their kT is set to two fifths of the phonons' energy, so that a parabolic band's current would be carried at that energy.", "For the coupling and the range of masses, a band is taken as a parabola in each direction, which understates α and the polaron's mass where it flattens further out. Where it doesn't reach the phonons' energy, the parabola is fitted where it comes nearest to that, and is rough. In the coupling, a split-off band counts by its Boltzmann factor at 300 K, or is left out if it's over 0.04 eV away and flat in some direction. A polaron's mass is the conductivity mass times the factor that Feynman's whole solution gives for the ellipsoid that best fits its band."]}, "run_times": {"this_property": ["r²SCAN DFPT Γ-point phonons, permittivity and Born charges with their ground state (30 atoms, 42 k-points, further k-points of its own for the field's response): 67 s on 16 vCPUs (AMD EPYC).", "r²SCAN single point with band energies (30 atoms, 32 k-points, bands at 105 k-points): 12 s on 16 vCPUs (AMD EPYC).", "Together these used 21 vCPU-minutes."]}}